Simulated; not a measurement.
{"formula": "ZrTiFe2", "space_group": "P4/mmm", "property": "optical response and colour of a metal", "method": {"name": "r²SCAN", "program": "dft", "known_error": "In our tests on 21 metals, its reflectance near 633 nm missed the measured one by 4 percentage points in the median, but by 19 to 28 in copper, TiN and AuAl₂, and in an earlier test by 38 in VN."}, "notes": ["The spectrum is that of independent particles, without local fields or spin–orbit coupling. The free electrons' damping isn't calculated, but taken as 0.1 eV. The transitions between bands are smeared by 0.1 eV, and their lifetimes, which would smooth peaks and dips, are left out.", "A reflectance is a flat surface's at normal incidence, and the colour is that of its mirror reflection in daylight. They and ε are means over polarisations. The film is free-standing and has that mean ε, and the sunlight is AM1.5G. The sphere is far smaller than the wavelength, and a value for a range is a mean over photon energy.", "These are the figures of the magnetic order that is given, and can change much with that order. The plasma energy and colour can be far off if the moments are false.", "The lowest plasmon is taken as the first energy at which ε₁ rises through zero with an ε₂ under 2, or under 5 if that zero is sharp. The strongest peak of energy loss can lie far higher. Over 8 eV ε₁ often grazes zero, so the plasmon can be many eV wide, and another zero could have counted. Its energy hasn't been tested against measurement.", "The remaining notes are on the crystal's structure and ground state.", "r²SCAN puts the magnetic metals Cr, Fe and Co too low in energy beside many of their compounds, so one that has been made can seem unstable, most of all where that element is among its competing phases.", "r²SCAN can give a metal moments that are too large, or that the real one lacks, and can choose the wrong order."], "structure": {"cell": {"a": 3.116, "c": 6.255}, "sites": [["Zr", "1a", 0, 0, 0], ["Ti", "1b", 0, 0, 0.5], ["Fe", "2h", 0.5, 0.5, 0.2686]], "relaxed_in": "r²SCAN", "starting_structure": "a calculated one from the Alexandria database"}, "values": {"unscreened_plasma_energy_of_free_electrons_eV": 5.51, "polarisation_of_plasmon_and_onset": "none, as they are those of the mean ε", "lowest_plasmon_eV": 15.39, "interband_onset_eV": null, "reflectance_percent": {"450 nm": 51, "550 nm": 50, "633 nm": 50, "650 nm": 50}, "permittivity_at_633_nm": {"ε1": 3.1, "ε2": 19}, "interband_ε2": {"0.5 eV": 40, "0.75 eV": 20, "1 eV": 21, "1.25 eV": 20, "1.5 eV": 20, "2 eV": 18, "3 eV": 18, "5 eV": 9.1}, "colour_CIELAB": {"L*": 76, "a*": 1, "b*": -1, "C*": 1}, "sunlight_absorbed_by_an_opaque_piece_percent": 42, "daylight_through_a_10_nm_film_percent": 23, "width_of_hyperbolic_range_eV": 0.0, "absorption_of_a_small_sphere_in_water_um2_per_um3": {"400 to 700 nm": 13, "700 to 1350 nm": 6.4}, "mean_interband_ε2_from_800_to_2500_nm": 23}, "ground_state": {"method": "r²SCAN", "program": "dft", "energy_above_hull_meV_per_atom": 106, "magnetic_order": "ferrimagnetic"}, "notes_on_the_results": {"notes": ["The mean ε₁ first rises through zero at 1.50 eV, but with an ε₂ of 21 that is too damped to count as a plasmon. The lowest zero that is sharp, or has little loss, is the plasmon at 15.39 eV.", "The mean ε₂ of the transitions between bands is already over 1 at 0.3 eV, the lowest energy that is looked at, so no onset is given. A clear window, in which it stays under 1 just above the plasmon, is looked for only where the plasmon lies under 5 eV.", "At 633 nm, depending on the polarisation, it reflects 49% across c and 52% along c, a contrast of 3 points.", "The absorption of a small sphere of it in water has no strong, clear peak between 0.5 and 5 eV, but rises to 53 μm² per μm³ by 5 eV. The sphere's plasmon needs ε₁ near −3.5 and a small ε₂.", "From 3.29 eV to 3.45 eV, ε₁ is negative for one polarisation and positive for another, and that is the widest of several such stretches. But to count as hyperbolic it has to be larger in size than ε₂ in both, and no such range is 0.05 eV wide. Within that stretch it comes nearest at 3.36 eV, where ε is −0.24 + 16i across c and 0.49 + 16i along c."]}, "run_times": {"this_property": ["r²SCAN single point with independent-particle optics (4 atoms, 3,388 k-points, 847-point k-mesh for the optics, 71 bands, k·p interpolation between the k-points, spin-polarised): 72 s on 4 vCPUs (AMD EPYC)."]}}